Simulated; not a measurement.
{"formula": "Sr2ScNbO6", "space_group": "C2/m", "property": "orbital make-up of the electronic states", "method": {"name": "r²SCAN, with Löwdin's projections of the states", "program": "our DFT code", "known_error": "In our tests on 61 crystals, our DFT code and VASP agreed within 0.05 eV on a centre and 1 point on a share nine times in ten, but another choice of orbitals often changes a share by 10 to 60% of itself, and typically moves a centre by 0.1 eV, or by 0.3 for an early metal's d and 0.7 for a metal's p."}, "notes": ["Our DFT code projects the states on free atoms' orbitals, made orthogonal by Löwdin's method, and our own script averages over energy, so counts and shares are approximate.", "A shell's centre is the mean energy of the middle 80% of its filled states, over all its element's atoms, and its marks are the means around their 10% and 90% points. Its count includes its share of the bonds, so a formally empty shell has one too.", "What a shell has below the lowest energy that is counted, as in the 2s bands of N, O and F, is left out, so its count can be short.", "Energies are from the valence-band top, and states are counted down to −12 eV. A shell may have gaps between its marks, so its centre is a mean and needn't be a level. Weight in a distant band can pull a mark far out, and the centre too.", "The shares of the highest filled and the lowest empty state are means over any states that are degenerate with them. Those within 0.3 eV can differ, since a flatter band nearby can outweigh that state.", "The rest of the states lies in shells that aren't named, such as most elements' outer s, or in no orbital, as between the atoms. Most metals' empty p shells aren't projected on, so their neighbours' counts and shares take in part of that weight.", "The empty d shell of Sr is projected on for the shares, and not for the counts.", "The d shells of Sr and Sc are wide enough to take in part of the neighbours' states, so their weight in the filled states can be too high.", "The remaining notes are on the crystal's structure and ground state.", "In a wide-gap oxide of Ti, V, Nb, Ta, Mo or W, the gap in r²SCAN is typically 0 to 15% below the measured edge of absorption, by our tests."], "structure": {"cell": {"a": 9.852, "b": 5.699, "c": 5.731, "beta": 125.46}, "sites": [["Sr", "4i", 0.2498, 0, 0.7438], ["Sc", "2a", 0, 0, 0], ["Nb", "2d", 0, 0.5, 0.5], ["O", "4i", 0.2569, 0, 0.1907], ["O", "8j", 0.0355, 0.2555, 0.2926]], "relaxed_in": "r²SCAN", "starting_structure": "a calculated one from the Open Quantum Materials Database"}, "values": {"filled_shells": {"Sc 3d": {"electrons_per_atom": 1.2, "centre_eV": -2.42, "lower_mark_eV": -3.9, "upper_mark_eV": -1.0}, "Nb 4d": {"electrons_per_atom": 2.5, "centre_eV": -3.42, "lower_mark_eV": -4.0, "upper_mark_eV": -2.4}, "O 2p": {"electrons_per_atom": 5.1, "centre_eV": -1.81, "lower_mark_eV": -3.6, "upper_mark_eV": -0.4}}, "shares_within_0.3_eV_of_the_valence_band_top_percent": {"O 2p": 96, "Sr 4d": 2, "the rest": 1}, "shares_within_0.3_eV_of_the_conduction_band_bottom_percent": {"Nb 4d": 59, "Sc 3d": 26, "O 2p": 9, "Sr 4d": 5, "the rest": 2}, "shares_of_the_highest_filled_state_percent": {"O 2p": 96, "Sr 4d": 3, "the rest": 1}, "shares_of_the_lowest_empty_state_percent": {"Nb 4d": 53, "Sc 3d": 29, "O 2p": 9, "Sr 4d": 6, "the rest": 2}}, "ground_state": {"method": "r²SCAN", "program": "our DFT code", "energy_above_hull_meV_per_atom": 0, "magnetic_order": "none"}, "run_times": {"this_property": ["Our DFT code, r²SCAN single point with density of states, 2 runs (10 atoms, 6×6×6 k-mesh, 14×14×14 k-mesh for the density of states): 27 to 29 s each on 16 vCPUs (AMD EPYC).", "Of these, the runs added for the analysis of the shells (methods run: r²SCAN) used 7.2 vCPU-minutes.", "Of these, the runs added for the analysis of the band edges (methods run: r²SCAN) used 7.7 vCPU-minutes.", "A calculation may also rest on runs that weren't added for it."]}}